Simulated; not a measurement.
{"material": "amorphous SiO₂/largely crystalline HfO₂ with an oxide layer of Po", "family": "dipole layers between amorphous silica and largely crystalline hafnia", "design": {"dopant": "Po", "codopant": null, "share": 50}, "added_cations_1e14_per_cm2": {"Po": 7.26}, "method": "Learned potentials made this structure. NEP89 quenched the two films, and PET-MAD relaxed them, and then, with every mass set to 25 u, melted the middle of the stack at 5000 K, held it at 3200 K for 4.5 ps, cooled it to 1400 K in 9 ps and then to 100 K, and relaxed it. r²SCAN at 500 eV (PAW, Γ point, dipole correction) then relaxed it for up to 12 steps, towards 0.12 eV/Å. Atoms tagged 0 stayed where the potentials put them, and those tagged 2 moved as one body. The undoped stacks' and crystalline oxides' values were calculated beforehand in the DFT code, with the same PAW files. A threshold shift is the vacuum step of a blank, which is the same stack with a layer of HfO₂, less this stack's.", "check_against_measurements": "This method missed its check: for six elements, differences between mean shifts were 0.32 V off, where 0.25 was allowed and predicting no change gives 0.44. That supports a large change's direction, and not its size. The other quantities are unchecked. No measured shift was compared for Po.", "limits": "There is no silicon channel, gate metal or fixed charge, and the layer was put at the interface by hand. The potentials have no explicit long-range electrostatics. PET-MAD's energies favour large dipoles more than r²SCAN's do, so it probably exaggerates differences between layers. The slab's free faces can set its gap. The melt's height is fixed by an assumed volume for each oxide, which the added thickness mostly repeats.", "note": "This is one small glass. Its step scatters from glass to glass by 0.6 to 1.2 V, depending on the layer, so only the mean of many is a prediction. A state's shares are as the DFT code divides it among the atoms, and another division would give other shares.", "zero_of_the_shifts": "The blank only adds HfO₂ to HfO₂, which should shift nothing, yet its vacuum step lies 0.26 ± 0.05 V from that of the stack with no layer, for an unknown cause. So the zero of these shifts is unsure by about that much, and those from the blank were mostly more negative than the measured ones.", "threshold_shift_of_all_cells_V": {"mean": -0.785, "standard_error": 0.059, "cells": 126, "mean_from_the_stack_with_no_layer": -0.517}, "r2SCAN": {"vacuum_step_hafnia_less_silica_eV": -0.263, "slab_gap_eV": 1.351, "highest_filled_state_shares": {"O": 0.38, "Si": 0.0, "Hf": 0.02, "Po": 0.59}, "lowest_empty_state_shares": {"O": 0.48, "Si": 0.02, "Hf": 0.02, "Po": 0.48}, "threshold_shift_V": -0.484, "largest_force_left_eV_per_angstrom": 0.357, "dopants": {"Po": {"effective_coordination_number": 3.62, "oxygen_bond_angstrom": 2.091, "share_of_its_oxygens_on_Si": 0.36, "share_of_its_oxygens_on_Hf": 0.48}}, "Si_O_Si_bridges": 42, "oxygens_on_one_Si": 12, "O_O_bonds": 1}, "structure_from_the_learned_potentials": {"cell_angstrom": [10.5, 10.5, 30.0], "elements": "O Si Si O Si Si O O O O O O O O Si Si O Si O O Si O Si O O O O O O O O O Si Si Si Si O Si O O O O O O O O O Si Si Si O O Si O Si Si Si O O Si O Si O O O O O O O O Si O O O O Hf O Hf Hf O O Hf O O Hf O O O O O O O O O Hf O O O O Hf Hf O Hf Hf Hf O O Hf O Hf O O Hf Hf Hf O Hf O Hf Hf O Hf O O O O O O O O O O O O Hf O O Hf O O Hf Hf O O O O O O O Po Po O O O O Po O O Po O O Po Po O O Po O Po", "tags": "001111010100100111101010100001111000001110011111100001000101111000001001212112212111211222221112121212211222212222211212111111122121111222211212111111111111111111111111", "positions_angstrom": [[3.792, 8.636, 7.875], [7.759, 6.128, 6.142], [9.732, 0.969, 9.511], [5.358, 9.416, 12.801], [10.485, 8.716, 9.104], [2.1, 9.637, 11.213], [2.529, 9.743, 5.946], [4.078, 5.278, 10.117], [0.84, 8.974, 7.749], [9.71, 7.307, 9.254], [9.82, 1.981, 8.278], [0.315, 0.647, 6.258], [0.934, 8.902, 10.392], [5.934, 2.507, 5.852], [5.158, 8.145, 8.616], [7.609, 0.436, 11.367], [0.569, 3.815, 20.667], [3.128, 1.297, 9.275], [7.692, 1.194, 12.892], [5.305, 6.587, 8.234], [2.086, 10.039, 14.133], [7.894, 6.068, 7.753], [4.856, 5.457, 11.551], [7.062, 10.428, 5.806], [6.493, 3.086, 9.86], [6.581, 5.103, 5.694], [7.075, 1.338, 8.004], [5.059, 8.904, 5.569], [7.426, 7.683, 5.733], [5.23, 8.436, 10.197], [3.087, 8.472, 11.695], [6.217, 0.614, 10.555], [7.406, 4.146, 10.654], [0.003, 4.905, 6.281], [1.467, 10.311, 7.031], [2.9, 5.617, 6.075], [6.392, 8.9, 7.874], [5.436, 4.038, 6.159], [1.86, 5.42, 13.579], [4.245, 4.462, 12.671], [8.559, 1.437, 10.502], [0.161, 3.307, 6.128], [8.515, 2.015, 5.955], [6.425, 5.299, 11.182], [1.501, 10.234, 12.625], [0.577, 1.123, 10.424], [2.694, 2.724, 9.906], [8.649, 2.565, 13.109], [6.089, 1.62, 9.248], [7.073, 1.446, 6.385], [10.377, 5.223, 7.88], [4.625, 1.343, 8.583], [3.629, 8.592, 6.239], [8.67, 4.847, 9.896], [6.535, 8.962, 6.235], [9.963, 1.967, 6.658], [4.356, 5.309, 8.499], [3.37, 0.556, 14.447], [9.2, 5.596, 5.56], [2.855, 4.162, 13.508], [3.08, 0.167, 10.446], [4.692, 8.394, 11.733], [9.434, 9.954, 9.081], [1.372, 5.433, 5.607], [4.016, 4.548, 5.488], [2.956, 5.472, 7.701], [5.168, 4.098, 7.775], [2.117, 0.875, 8.105], [1.105, 0.378, 15.145], [3.246, 7.139, 5.667], [9.157, 5.873, 8.733], [8.153, 9.464, 11.634], [4.321, 7.382, 24.512], [7.549, 6.381, 20.392], [0.824, 10.196, 24.467], [4.62, 9.952, 17.72], [0.435, 7.961, 16.537], [0.823, 3.576, 22.977], [4.324, 8.828, 22.99], [9.961, 0.975, 19.452], [6.076, 4.991, 22.495], [2.097, 5.292, 20.414], [4.324, 8.752, 20.896], [0.937, 2.269, 17.173], [4.323, 3.575, 22.979], [7.3, 7.152, 16.774], [4.603, 0.594, 19.506], [6.075, 10.241, 22.505], [0.822, 4.942, 24.452], [7.821, 10.195, 24.466], [7.825, 4.943, 24.452], [2.574, 4.99, 22.496], [7.938, 3.831, 20.795], [9.443, 5.508, 18.413], [2.823, 9.989, 20.276], [7.821, 2.138, 24.508], [8.472, 0.901, 16.73], [7.821, 7.382, 24.511], [8.485, 2.187, 17.397], [6.072, 6.238, 24.082], [6.142, 8.024, 20.222], [4.321, 2.136, 24.51], [0.823, 8.83, 22.992], [0.782, 2.451, 19.152], [9.246, 7.055, 17.238], [2.574, 2.461, 22.695], [9.573, 7.715, 22.7], [7.823, 8.829, 22.991], [9.572, 10.242, 22.51], [6.161, 4.692, 20.302], [6.072, 7.715, 22.699], [2.572, 10.242, 22.508], [9.572, 6.236, 24.082], [9.571, 0.994, 24.091], [2.573, 6.237, 24.082], [2.849, 9.462, 18.381], [9.303, 5.401, 20.423], [0.823, 2.138, 24.507], [9.598, 9.767, 20.326], [6.072, 0.99, 24.089], [2.326, 8.518, 14.508], [1.265, 6.874, 14.963], [5.585, 9.86, 15.706], [5.758, 3.564, 18.583], [2.258, 1.451, 19.914], [10.178, 2.294, 12.785], [7.772, 7.768, 13.781], [9.572, 2.463, 22.696], [4.327, 10.194, 24.464], [0.535, 6.38, 20.671], [4.324, 4.941, 24.452], [2.59, 6.63, 19.024], [2.511, 3.867, 18.869], [0.937, 9.216, 20.801], [2.392, 1.937, 15.919], [9.574, 4.99, 22.494], [6.071, 2.462, 22.696], [7.822, 3.577, 22.978], [2.574, 7.716, 22.7], [3.778, 1.478, 17.226], [4.089, 2.48, 19.142], [2.573, 0.992, 24.09], [7.849, 8.979, 20.903], [0.823, 7.382, 24.511], [8.04, 3.626, 12.045], [8.452, 3.297, 14.55], [6.808, 5.498, 14.718], [9.734, 5.934, 15.481], [6.109, 9.062, 18.618], [3.841, 5.985, 17.635], [9.278, 9.222, 13.523], [5.182, 6.308, 19.602], [9.363, 8.79, 18.496], [4.902, 6.892, 12.296], [5.955, 2.188, 15.627], [7.215, 3.49, 16.384], [3.13, 3.484, 14.956], [2.384, 5.939, 16.238], [0.972, 3.03, 11.138], [4.379, 3.706, 20.831], [8.896, 9.24, 15.657], [8.628, 5.789, 13.765], [6.024, 7.53, 15.284], [4.485, 7.813, 16.866], [2.235, 2.865, 12.684], [5.454, 0.632, 14.147], [10.317, 7.467, 13.394], [10.203, 10.136, 16.97]]}, "structure_after_r2SCAN": {"cell_angstrom": [10.5, 10.5, 30.0], "elements": "O Si Si O Si Si O O O O O O O O Si Si O Si O O Si O Si O O O O O O O O O Si Si Si Si O Si O O O O O O O O O Si Si Si O O Si O Si Si Si O O Si O Si O O O O O O O O Si O O O O Hf O Hf Hf O O Hf O O Hf O O O O O O O O O Hf O O O O Hf Hf O Hf Hf Hf O O Hf O Hf O O Hf Hf Hf O Hf O Hf Hf O Hf O O O O O O O O O O O O Hf O O Hf O O Hf Hf O O O O O O O Po Po O O O O Po O O Po O O Po Po O O Po O Po", "tags": "001111010100100111101010100001111000001110011111100001000101111000001001212112212111211222221112121212211222212222211212111111122121111222211212111111111111111111111111", "positions_angstrom": [[3.792, 8.636, 7.875], [7.759, 6.128, 6.142], [9.736, 0.962, 9.505], [5.292, 9.408, 12.704], [10.469, 8.719, 9.095], [2.124, 9.56, 11.184], [2.529, 9.743, 5.946], [4.092, 5.241, 10.111], [0.84, 8.974, 7.749], [9.704, 7.307, 9.245], [9.82, 1.981, 8.278], [0.315, 0.647, 6.258], [0.886, 8.904, 10.395], [5.934, 2.507, 5.852], [5.158, 8.145, 8.616], [7.602, 0.368, 11.313], [0.561, 3.595, 20.59], [3.135, 1.273, 9.279], [7.728, 1.086, 12.828], [5.305, 6.587, 8.234], [2.203, 9.988, 14.1], [7.894, 6.068, 7.753], [4.872, 5.39, 11.557], [7.062, 10.428, 5.806], [6.505, 3.082, 9.838], [6.581, 5.103, 5.694], [7.075, 1.338, 8.004], [5.059, 8.904, 5.569], [7.426, 7.683, 5.733], [5.265, 8.38, 10.188], [3.081, 8.338, 11.552], [6.199, 0.604, 10.53], [7.422, 4.114, 10.663], [0.003, 4.905, 6.281], [1.467, 10.311, 7.031], [2.9, 5.617, 6.075], [6.392, 8.9, 7.874], [5.436, 4.038, 6.159], [1.898, 5.348, 13.472], [4.288, 4.361, 12.656], [8.538, 1.409, 10.459], [0.161, 3.307, 6.128], [8.515, 2.015, 5.955], [6.442, 5.266, 11.173], [1.586, 10.158, 12.602], [0.578, 1.124, 10.408], [2.704, 2.696, 9.904], [8.676, 2.437, 13.061], [6.088, 1.616, 9.246], [7.073, 1.446, 6.385], [10.377, 5.223, 7.88], [4.625, 1.343, 8.583], [3.629, 8.592, 6.239], [8.692, 4.84, 9.908], [6.535, 8.962, 6.235], [9.963, 1.967, 6.658], [4.356, 5.309, 8.499], [3.418, 0.596, 14.342], [9.2, 5.596, 5.56], [2.882, 4.08, 13.483], [3.078, 0.104, 10.401], [4.689, 8.313, 11.716], [9.433, 9.961, 9.026], [1.372, 5.433, 5.607], [4.016, 4.548, 5.488], [2.956, 5.472, 7.701], [5.168, 4.098, 7.775], [2.117, 0.875, 8.105], [1.164, 0.225, 15.123], [3.246, 7.139, 5.667], [9.157, 5.873, 8.733], [8.166, 9.404, 11.488], [4.325, 7.142, 24.412], [7.586, 6.16, 20.275], [0.827, 9.956, 24.368], [4.647, 9.746, 17.674], [0.489, 7.955, 16.389], [0.827, 3.336, 22.878], [4.327, 8.588, 22.89], [9.952, 0.753, 19.298], [6.079, 4.751, 22.396], [2.092, 5.1, 20.334], [4.323, 8.536, 20.79], [0.873, 2.074, 17.09], [4.326, 3.335, 22.88], [7.46, 6.624, 16.804], [4.598, 0.413, 19.447], [6.078, 10.001, 22.406], [0.826, 4.701, 24.352], [7.824, 9.955, 24.367], [7.829, 4.702, 24.353], [2.577, 4.75, 22.397], [7.946, 3.607, 20.691], [9.638, 5.291, 18.336], [2.817, 9.788, 20.18], [7.824, 1.898, 24.408], [8.343, 0.714, 16.425], [7.824, 7.142, 24.411], [8.208, 1.902, 17.203], [6.075, 5.997, 23.982], [6.157, 7.818, 20.143], [4.324, 1.896, 24.411], [0.827, 8.589, 22.893], [0.783, 2.254, 19.074], [9.37, 6.824, 17.157], [2.577, 2.221, 22.595], [9.577, 7.475, 22.601], [7.826, 8.588, 22.891], [9.575, 10.001, 22.411], [6.171, 4.48, 20.2], [6.075, 7.474, 22.6], [2.576, 10.002, 22.408], [9.576, 5.996, 23.983], [9.575, 0.754, 23.992], [2.576, 5.997, 23.982], [2.809, 9.33, 18.284], [9.322, 5.175, 20.338], [0.826, 1.898, 24.407], [9.602, 9.56, 20.213], [6.076, 0.75, 23.989], [2.58, 8.491, 14.469], [1.436, 6.878, 14.9], [5.521, 9.91, 15.823], [5.724, 3.411, 18.498], [2.242, 1.251, 19.841], [10.214, 2.264, 12.669], [7.988, 7.486, 13.368], [9.575, 2.222, 22.597], [4.33, 9.954, 24.364], [0.534, 6.168, 20.651], [4.327, 4.701, 24.353], [2.604, 6.47, 19.016], [2.489, 3.665, 18.783], [0.924, 9.006, 20.694], [2.383, 1.844, 15.88], [9.577, 4.75, 22.395], [6.074, 2.222, 22.596], [7.825, 3.337, 22.878], [2.577, 7.476, 22.6], [3.77, 1.367, 17.15], [4.088, 2.298, 19.059], [2.576, 0.752, 23.99], [7.878, 8.748, 20.803], [0.826, 7.142, 24.412], [8.041, 3.546, 12.041], [8.608, 2.983, 14.566], [7.206, 5.211, 14.456], [9.94, 5.859, 15.335], [6.164, 8.884, 18.57], [3.852, 5.819, 17.598], [9.302, 9.038, 13.373], [5.216, 6.107, 19.494], [9.371, 8.612, 18.344], [4.88, 6.817, 12.303], [5.868, 2.351, 15.229], [7.242, 3.412, 16.147], [3.078, 3.428, 14.942], [2.385, 5.846, 16.211], [1.012, 3.002, 11.134], [4.382, 3.499, 20.748], [8.885, 9.025, 15.436], [8.964, 5.697, 13.587], [5.946, 6.838, 15.42], [4.503, 7.671, 16.933], [2.274, 2.779, 12.632], [5.512, 0.484, 14.219], [10.607, 7.493, 13.281], [10.1, 9.98, 16.819]]}, "run_times": ["melt and quench of 2 cells with the learned potential PET-MAD, 64 runs (168 atoms): 2,073 to 5,626 s each on 4 vCPUs (AMD EPYC, Intel Xeon).", "r²SCAN relaxation, 128 runs (168 atoms): 518 to 2,267 s each on 16 vCPUs (AMD EPYC, Intel Xeon).", "HSE06 single point, 4 runs (168 atoms): 678 to 897 s each on 16 vCPUs (AMD EPYC)."]}